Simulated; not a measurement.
{"formula": "Sc5Ga3", "space_group": "P6_3/mcm", "property": "relaxed structure and ground state", "method": {"name": "PBE+D3", "program": "dft", "in_general": "The crystal is relaxed with density functional theory in a plane-wave PAW code, using PBE+D3, with spin. That is PBE, a GGA functional, with the D3(BJ) correction for dispersion forces. DFT starts from a learned potential's guess (PET-MAD or PET-OMat) where that lies near the starting structure, and from the starting structure too where the guess goes far. A few collinear magnetic orders are tried wherever a moment survives, and the relaxation keeps the starting symmetry unless such an order lowers it. All this is at 0 K, for perfectly ordered crystals, without zero-point energy, spin–orbit coupling or a Hubbard U."}, "values": {"volume_Å3_per_atom": 20.28, "density_g_per_cm3": 4.44, "formation_energy_eV_per_atom": -0.552, "band_gap_eV": 0.0, "magnetic_order": "none"}, "structure": {"cell": {"a": 8.014, "c": 5.836}, "sites": [["Sc", "4d", "1/3", "2/3", 0], ["Sc", "6g", 0.2392, 0, 0.25], ["Ga", "6g", 0.5995, 0, 0.25]], "relaxed_in": "PBE+D3", "starting_structure": "a calculated one from the Materials Project", "before_relaxation": {"space_group": "P6_3/mcm", "cell": {"a": 8.092, "c": 5.948}, "sites": [["Sc", "4d", "1/3", "2/3", 0], ["Sc", "6g", 0.2447, 0, 0.25], ["Ga", "6g", 0.603, 0, 0.25]]}}, "notes_on_the_results": {"notes": ["Relaxed Sc₅Ga₃: space group P6_3/mcm, 16 atoms in the primitive cell, 20.28 Å³ per atom, 4.44 g/cm³", "Neighbours: Sc1 has 6 Ga at 2.85 Å and 8 Sc (2 at 2.92 and 6 at 3.44 Å). Sc2 has 5 Ga (2 at 2.80, 1 at 2.89 and 2 at 3.19 Å) and 10 Sc (2 at 3.32, 4 at 3.44 and 4 at 3.49 Å). Ga has 9 Sc at 2.80 to 3.19 Å and 2 Ga at 3.33 Å.", "Formation energy: −0.552 eV per atom, from hcp Sc (space group P6_3/mmc) and α-Ga (space group Cmce).", "Magnetism: no moments. No lower state came from starting with parallel or opposed spins.", "Band gap (PBE+D3): none, so it is a metal. The density of states at the Fermi level, averaged over about 0.1 eV, is 1.26 per eV per atom."]}, "run_times": {"this_calculation": ["The learned potential PET-MAD, first guess at the structure, which DFT may not use (16 atoms): 12 s on 4 vCPUs (Intel Xeon).", "PBE+D3 single point, 13 runs (16 atoms): from 10 s (150 k-points, light settings) to 53 s (150 k-points, spin-polarised, light settings) on 4 vCPUs, summing to 5.5 min.", "PBE+D3 single point, 5 runs (spin-polarised, light settings): from 17 s (16 atoms, 150 k-points) to 2.0 min (32 atoms, 108 k-points) on 16 vCPUs, summing to 4.4 min.", "PBE+D3 relaxation (16 atoms, 150 k-points, 6 steps): 20 s on 16 vCPUs (AMD EPYC).", "PBE+D3 single point with band energies (16 atoms, 175 k-points, bands at 78 k-points): 32 s on 16 vCPUs (Intel Xeon).", "s-dftd3, D3 dispersion energies at several volumes (16 atoms): 2 s on 4 vCPUs (AMD EPYC).", "Together these used 1.8 vCPU-hours."]}}